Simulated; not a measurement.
{"formula": "Fr2TcBr6", "space_group": "Fm-3m", "property": "refractive index and optical absorption", "method": {"name": "r²SCAN+rVV10 by independent particles, moved to HSE06's gap, without excitons, local fields, phonons or spin–orbit coupling", "program": "dft", "known_error": "We have no test on magnets, and in our tests on 54 other crystals with direct gaps over 1.2 eV, it missed the refractive index measured below the gap by 3% on average."}, "notes": ["In a magnet one shift for all transitions is crude, and those within an ion's own shell, which colour many such crystals, are missing. Its magnetic order, with its orbitals, has less symmetry than the given structure, and so adds to any difference between polarisations. Domains, or warmth, would average that part out.", "Spin–orbit coupling, which is left out, may change the gap and this spectrum.", "The onsets share the error of HSE06's gap. In our one test on a magnet of a 4d or 5d metal HSE06's gap was about 2 eV wider than the measured one, and in 44 magnetic insulators of 3d metals it missed by 0.7 eV on average.", "The remaining notes are on the crystal's structure and ground state.", "Nearly all the compounds of Fr from which the hull is built are copies of like elements' compounds, so a missing competing phase is likelier than usual.", "Without a U, the gap in r²SCAN+rVV10 of a compound with moments on an open d shell can be several times too narrow.", "r²SCAN+rVV10 can choose the wrong magnetic order, or give one to a crystal that really has none."], "caution": "Some of these results are doubtful; see the notes after them.", "structure": {"cell": {"a": 10.757}, "sites": [["Fr", "8c", 0.25, 0.25, 0.25], ["Tc", "4a", 0, 0, 0], ["Br", "24e", 0.235, 0, 0]], "relaxed_in": "r²SCAN+rVV10", "starting_structure": "a guess, made by putting other elements into another crystal's structure, with its cell estimated from like compounds, by learned potentials and a fit to DFT's volumes"}, "values": {"refractive_index_at_long_wavelengths": 2.03, "electronic_permittivity": 4.14, "refractive_index_at_589_nm": 2.16, "abbe_number": 8.5, "onset_of_direct_absorption_at_1_per_μm_eV": 2.98, "onset_above_band_gap_eV": 0.19, "onset_of_direct_absorption_at_10_per_μm_eV": 3.04, "direct_absorption_at_589_nm_per_μm": 0, "efficiency_of_an_ideal_solar_cell_0.5_μm_thick_by_direct_absorption_percent": 4.8}, "ground_state": {"method": "r²SCAN+rVV10", "program": "dft", "energy_above_hull_meV_per_atom": 0, "magnetic_order": "antiferromagnetic"}, "notes_on_the_results": {"notes": ["Every transition is moved up by 0.82 eV, which makes the least direct gap 2.80 eV, as in HSE06. That is also its band gap.", "The transition across r²SCAN+rVV10's least direct gap is forbidden or nearly so: its Kane energy 2|p|²/m is under 0.01 eV. The first transition at that point whose mean Kane energy is 1 eV or more lies 1.18 eV higher.", "The polarisations' onsets lie close together: their spread, from where one reaches 1 per μm to where all do, is 0.01 eV.", "Up to 10 eV, the mean ε₂, smoothed by 0.1 eV, has 6 peaks, of which the lowest in energy and the most prominent are 2.9 at 3.4 eV, 4.0 at 4.1 eV, 4.2 at 5.7 eV and 2.8 at 6.5 eV.", "Sunlight (AM1.5G) offers 3.1 mA/cm² above the band gap of 2.80 eV, of which a film 500 nm thick on a mirror, with no reflection at its front, absorbs 2.1. With only the radiative loss of a perfect absorber with that gap, a film's efficiency would be 4.8%.", "The order of its spins splits polarisations that the given structure makes alike, so the spread of the onsets is unsure, and the birefringence may owe something to that order."]}, "run_times": {"this_property": ["HSE06 single point with band energies (18 atoms, 8 k-points, bands at 1 k-point, spin-polarised): 25 s on 32 vCPUs (Intel Xeon).", "r²SCAN+rVV10 single point with independent-particle optics, 2 runs (18 atoms, 64 k-points, spin-polarised): 19 s (1 k-point for the optics, 47 empty bands) and 8.6 min (116 empty bands, k·p interpolation between the k-points) on 16 vCPUs (AMD EPYC).", "Together these used 2.6 vCPU-hours."]}}